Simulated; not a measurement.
{"formula": "BiTaF8", "space_group": "P2_1/m", "property": "lattice thermal conductivity", "of": {"temperature_K": 600}, "method": {"name": "the phonons' Boltzmann equation with three-phonon, four-phonon and isotope scattering, and wave-like tunnelling between branches, on forces from r²SCAN+rVV10", "program": "The DFT code, phono3py 4.13 and FourPhonon 1.3, with our own scripts for the force constants", "known_error": "In our tests near 300 K, some in PBEsol, crystals that were too anharmonic for this method or had imaginary modes came out at 0.3 to 4 times the measured value."}, "notes": ["The crystal is taken as perfectly ordered, and any mixing of its elements on one kind of site, as in a solid solution, would usually lower the conductivity, and greatly if their masses differ widely.", "An element's sites are numbered in the order in which the structure lists them.", "Wavevectors q are in the reciprocal axes of the conventional cell.", "The vibrations are calculated without spin–orbit coupling, which can shift them with such heavy atoms.", "The remaining notes are on the crystal's structure and ground state.", "Without spin–orbit coupling, the gap in r²SCAN+rVV10 of a compound of Pb, Bi or Po can be far wider than the real one, as it is in PbTe and Bi₂Te₃.", "With spin–orbit coupling a gap in r²SCAN+rVV10 is usually too narrow, so it needn't be nearer the real one than the gap without."], "caution": "Some of these results are doubtful; see the notes after them.", "structure": {"cell": {"a": 6.305, "b": 6.737, "c": 7.089, "beta": 104.58}, "sites": [["Bi", "2e", 0.0712, 0.25, 0.4247], ["Ta", "2e", 0.6896, 0.25, 0.8152], ["F", "2e", 0.4525, 0.25, 0.9244], ["F", "2e", 0.5016, 0.25, 0.5605], ["F", "2e", 0.8842, 0.25, 0.0727], ["F", "2e", 0.9575, 0.25, 0.7157], ["F", "4f", 0.196, 0.5338, 0.6097], ["F", "4f", 0.2777, 0.029, 0.2019]], "relaxed_in": "r²SCAN+rVV10", "starting_structure": "a guess, made by putting other elements into another crystal's structure, and relaxing or resizing it with learned potentials"}, "values": {"conductivity_W_per_m_K": null}, "ground_state": {"method": "r²SCAN+rVV10", "program": "dft", "energy_above_hull_meV_per_atom": 10, "magnetic_order": "none"}, "notes_on_the_results": {"notes": ["The conductivity isn't settled, since at 600 K the calculated widths of its phonons are on average 36.0% of their frequencies, counting none as over 100%, and we trust this perturbation theory only up to 8%. Without four-phonon scattering, whose calculated rates are unsure once they are so high, the mean width would be 16.7%. The fitted force constants give no imaginary phonon.", "Much of the heat would pass by tunnelling between modes, which this method overestimates in a crystal of weakly bound layers, chains or molecules. The solution itself came to 0.76 W/(m K), as a mean over directions. That and the figures below may be far off, and count as no values. In our tests, crystals that were too anharmonic mostly came out at 0.4 to 0.9 times their measured conductivities, but CuI at 4 times. The force constants were fitted to the forces in 70 randomly displaced supercells, with Born charges found by perturbation theory with r²SCAN.", "By direction, the solution came to 0.64 W/(m K) along a, 0.93 along b and 0.70 along c. The lowest isn't settled, since much of it is tunnelling between modes, which this method overestimates across weakly bound layers or chains.", "The heat capacity is 2.71 MJ/(m³ K). In displacements as large as classical thermal motion's, the cubic forces are 25% of the harmonic ones. The strongest bonds set that figure, which says little of a loosely held atom. Over all the modes, most of which carry little heat, the phonons' widths are on average 36.0% of their frequencies, and would be 16.7% without four-phonon scattering. Four-phonon collisions make 41% of the scattering of those that carry the heat.", "Half of the heat is carried by phonons below 72 cm⁻¹, and nine tenths below 557, in a spectrum that reaches 726 and whose widest gap runs from 416 to 478. Half is carried by free paths of over 0.29 nm, in modes that hold 3.2% of the heat capacity. Half is carried by phonons that are faster than 1.5 km/s, and half by those that live longer than 0.15 ps. These medians follow whichever modes still carry the heat, so more scattering can raise them.", "By frequency, in steps of 100 cm⁻¹ from zero, the shares of the heat are 54, 8, 11, 11, 3, 7 and 6%. By branch, counted from the lowest at each wavevector, the first 6 carry 13, 16, 13, 3, 1 and 1%, and the other 54 together 52%.", "These are the 8 modes with the largest shares of the heat on this mesh of 343 wavevectors, each with its number of equivalent wavevectors, its frequency, speed and lifetime, and their joint share: branch 3 at q = (1/7, 0, 0), ×2, 20 cm⁻¹, 3.0 km/s, 3.3 ps, 4.7%; branch 3 at q = (0, 0, 1/7), ×2, 23 cm⁻¹, 3.2 km/s, 1.6 ps, 2.3%; branch 1 at q = (1/7, 0, 0), ×2, 12 cm⁻¹, 2.2 km/s, 2.8 ps, 2.2%; branch 1 at q = (0, 1/7, 0), ×2, 9 cm⁻¹, 1.4 km/s, 7.6 ps, 2.1%; branch 2 at q = (0, 1/7, 0), ×2, 11 cm⁻¹, 1.6 km/s, 3.4 ps, 1.4%; branch 2 at q = (1/7, 1/7, 0), ×4, 20 cm⁻¹, 2.0 km/s, 1.1 ps, 1.2%; branch 2 at q = (0, 0, 1/7), ×2, 12 cm⁻¹, 1.7 km/s, 2.8 ps, 1.1%; branch 3 at q = (1/7, 0, −1/7), ×2, 26 cm⁻¹, 2.8 km/s, 0.89 ps, 1.1%. The modes nearest Γ also stand for the longer waves that the mesh misses, so their shares, and those of the lowest frequencies, depend on the mesh. The four-phonon rates are sampled at random, so the lifetime and share of a mode that is scattered mostly that way can be far off.", "It would be 17% higher without four-phonon scattering, the same with one isotope of each element, and the same by relaxation times, which treat every collision as resisting the flow. Tunnelling between modes gives 87% of it, or 0.66 W/(m K), which is left out of the shares of the heat above. In grains of 100 nm, whose walls scatter every phonon, it is 0.76 W/(m K), or 100% as much. That includes 0.66 W/(m K) of tunnelling, which was calculated again with the walls' scattering added to the modes' widths. Of the heat in those grains, tunnelling aside, half is carried below 77 cm⁻¹ and nine tenths below 558, and the lowest three branches carry 41%. Tunnelling isn't calculated again for the mean values without four-phonon scattering and with one isotope of each element, but is held at 0.66 W/(m K).", "By the fitted force constants, the lowest optical mode at Γ is 46 cm⁻¹, with 45% of its kinetic energy on Bi, 37% on Ta and 18% on F; and the lowest mode of the waves that double the cell, at q = (1/2, 0, 1/2), is 4 cm⁻¹, with 76% of its kinetic energy on F (26% on F6 and 18% on F3) and 21% on Ta. Under 40 cm⁻¹ the fit can be off by tens of cm⁻¹, and can hide a weak instability. A mode can be low because its atoms are heavy, so these shares needn't show which atom is held most loosely.", "At 600 K its phonons are strongly damped. Heat then also shifts their frequencies, which is left out, and can change the value by a third or more.", "In its harmonic spectrum, by frozen waves, a mode at Γ or on the zone's boundary is too soft, beside the calculation's noise, to be sure of its frequency or that it's real."]}, "run_times": {"this_property": ["Drawing of randomly displaced supercells: 2 s on 4 vCPUs (AMD EPYC).", "r²SCAN+rVV10 single point, 74 runs: from 6 s (60 atoms, 4 k-points) to 42 s (100 atoms, 4 k-points) on 16 vCPUs, summing to 17 min.", "r²SCAN DFPT permittivity and Born charges with their ground state (20 atoms, 36 k-points, further k-points of its own for the field's response): 15 s on 16 vCPUs (AMD EPYC).", "phono3py and FourPhonon, phonon Boltzmann transport with three-phonon scattering and randomly sampled four-phonon processes, after a fit of force constants to given forces (20 atoms, 343 three-phonon q-points): 5.2 min on 16 vCPUs (AMD EPYC).", "Together these used 5.9 vCPU-hours."]}}